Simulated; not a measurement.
{"formula": "NdNiO2", "space_group": "P4/mmm", "property": "magnetic ground state among collinear orders", "method": {"name": "r²SCAN+U (U = 2.4 eV on Ni)", "program": "our DFT code", "known_error": "On oxides and halides with a U in our tests, it told rightly whether a magnet has a net moment or is an antiferromagnet in 158 of 184, missed measured ordered moments by 0.3 μB on average, and gave an order to 10 of 11 that really have none. Its competing phases and elements may have used one too. Put on one zero, their energies agreed within 0.13 meV per atom in nine of ten, but about one magnetic run in fifty ended in another state."}, "notes": ["The moments are spins alone, and a site's is that within a sphere whose radius is about 0.4 of its atom's shortest bond.", "Nd is calculated as trivalent, with its 4f electrons held in the core, so their moment and levels are left out. Its PAW file is pslibrary's, regenerated with an added f projector that was set by agreement with VASP."], "caution": "Some of these results are doubtful; see the notes after them.", "values": {"magnetic_order_without_4f_moments": "antiferromagnetic", "kind_of_order_is_decided_in_this_method": true, "net_moment_without_4f_moments_μB_per_formula_unit": 0.0, "site_moments_without_4f_moments_μB": {"Ni": [1.11, -1.11]}, "list_of_orders": [{"order": "the ground state's order (spins opposed in none of the Ni–Ni pairs at 3.26 Å and all at 3.94 Å)", "energy_meV_per_magnetic_atom": -48}, {"order": "spins opposed in all of the Ni–Ni pairs at 3.26 Å and all at 3.94 Å", "energy_meV_per_magnetic_atom": -33}, {"order": "spins opposed in half of the Ni–Ni pairs at 3.26 Å and all at 3.94 Å", "energy_meV_per_magnetic_atom": -29}, {"order": "spins opposed in none of the Ni–Ni pairs at 3.26 Å and half at 3.94 Å", "energy_meV_per_magnetic_atom": -16.4}, {"order": "parallel spins", "energy_meV_per_magnetic_atom": 0}]}, "structure": {"cell": {"a": 3.948, "c": 3.251}, "sites": [["Nd", "1a", 0, 0, 0], ["Ni", "1d", 0.5, 0.5, 0.5], ["O", "2e", 0, 0.5, 0.5]], "relaxed_in": "r²SCAN+U (U = 2.4 eV on Ni)", "starting_structure": "a measured one from the Crystallography Open Database"}, "measured": ["Measurements find no magnetic order, down to 1.7 K, by neutron diffraction, on a powder (quoted by Liu et al., arXiv:1912.01332, 2019). The calculation holds the 4f electrons of Nd in the core, and so leaves out their moments."], "ground_state": {"method": "r²SCAN+U", "program": "our DFT code", "energy_above_hull_meV_per_atom": 254}, "notes_on_the_results": {"notes": ["By their coarse meshes of k-points, the list's energies can be several meV off.", "The lowest calculated mixture of competing phases rests on the fitted energy of Ni, with which that metal's compounds are usually off by 0.1 eV for each of its atoms, and seldom by over 0.3. Alloys and other metal-rich compounds of Ni are left out in r²SCAN+U, and one of them might lower the mixture.", "Spins are parallel out to 3.25 Å, and opposed in all of the Ni–Ni pairs at 3.95 Å and in all at 5.11 Å. The spins form alternating (110) layers, 2.8 Å apart. The pairs that O bridges at over 140° are Ni–O–Ni at 3.95 Å (180°), all opposed.", "This is the lowest state found from ten collinear starts. The list's distances and energies, per Ni, are from rougher runs with fewer k-points, on the structure relaxed from parallel spins. With the two compared states relaxed and with the full k-points, this state lies 47 meV per Ni below parallel spins. The list leaves out further states, from −13.9 up.", "The electrons with a U may settle in several states, and this is the lowest that a search found in this cell.", "The crystal comes out as a metal with its U, which suits insulators: a U favours moments, and an order of charges or orbitals that would open a gap can be missed."]}}